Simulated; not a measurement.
{"formula": "Y3PdPt2", "space_group": "Cmmm", "property": "Bader charges", "method": {"name": "r²SCAN, with Bader's analysis of the density", "program": "our DFT code", "known_error": "In our tests on over 100 crystals, our DFT code's and VASP's mean charges of an element differed by 0.01 e in the median, and by about 0.3 e at most, in perchlorates, where our DFT code's match a calculation with all the electrons."}, "notes": ["A Bader charge is not an oxidation state: in a salt it's usually smaller, and in an alloy it also counts how the atoms share the space.", "Our own script averages the atoms' charges, and gives any maximum of the density on a bond between two like atoms of a non-metal or metalloid to those atoms.", "Electrons between the atoms, as in an electride, count as an atom's unless the density has a maximum there.", "The values leave out spin–orbit coupling."], "structure": {"cell": {"a": 4.927, "b": 14.799, "c": 3.487}, "sites": [["Y", "2a", 0, 0, 0], ["Y", "4i", 0, 0.3312, 0], ["Pd", "2c", 0.5, 0, 0.5], ["Pt", "4j", 0, 0.164, 0.5]], "relaxed_in": "r²SCAN", "starting_structure": "a calculated one from the Alexandria database"}, "values": {"mean_charges_e": {"Y": 1.72, "Pd": -1.45, "Pt": -1.86}, "mean_basin_volumes_Å3": {"Y": 14.7, "Pd": 25.9, "Pt": 28.5}}, "ground_state": {"method": "r²SCAN", "program": "our DFT code", "energy_above_hull_meV_per_atom": 59, "magnetic_order": "none"}, "run_times": {"this_property": ["Our DFT code, r²SCAN single point with Bader charges (6 atoms, 672 k-points): 22 s on 4 vCPUs (AMD EPYC)."]}}